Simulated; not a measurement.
{"formula": "Si2Te3", "space_group": "P-31m", "property": "orbital make-up of the electronic states", "method": {"name": "r²SCAN+rVV10, with Löwdin's projections of the states", "program": "our DFT code", "known_error": "In our tests on 61 crystals, our DFT code and VASP agreed within 0.05 eV on a centre and 1 point on a share nine times in ten, but another choice of orbitals often changes a share by 10 to 60% of itself, and typically moves a centre by 0.1 eV, or by 0.3 for an early metal's d and 0.7 for a metal's p."}, "notes": ["Our DFT code projects the states on free atoms' orbitals, made orthogonal by Löwdin's method, and our own script averages over energy, so counts and shares are approximate.", "A shell's centre is the mean energy of the middle 80% of its filled states, over all its element's atoms, and its marks are the means around their 10% and 90% points. Its count includes its share of the bonds, so a formally empty shell has one too.", "Energies are from the Fermi level, and states are counted down to −17 eV. A shell may have gaps between its marks, so its centre is a mean and needn't be a level. Weight in a distant band can pull a mark far out, and the centre too.", "Densities of states are of both spins, and are converged to about 5%, except beside narrow peaks and in dips. Those at the Fermi level are averaged over about 0.1 eV, so beside a steep edge they take in its tail.", "The rest of the states lies in shells that aren't named, such as most elements' outer s, or in no orbital, as between the atoms.", "These states are calculated without spin–orbit coupling, which would split Te 5p."], "values": {"filled_shells": {"Si 3p": {"electrons_per_atom": 2.5, "centre_eV": null, "lower_mark_eV": null, "upper_mark_eV": -2.0}, "Te 5s": {"electrons_per_atom": 1.8, "centre_eV": -11.35, "lower_mark_eV": -13.0, "upper_mark_eV": -5.7}, "Te 5p": {"electrons_per_atom": 4.1, "centre_eV": -3.07, "lower_mark_eV": -6.6, "upper_mark_eV": -1.0}}, "states_at_the_fermi_level_per_eV_per_atom": 0.41, "mean_states_per_eV_per_atom_in_ranges_from_the_fermi_level": {"−1.5 to 0 eV": 0.43, "−0.3 to 0 eV": 0.45, "0 to 0.3 eV": 0.19, "0 to 1.5 eV": 0.16}, "shares_at_the_fermi_level_percent": {"Te 5p": 63, "Si 3p": 7, "Te 5s": 1, "the rest": 28}, "states_at_the_fermi_level_per_eV_per_atom_of_its_element": {"Si 3p": 0.074, "Te 5s": 0.009, "Te 5p": 0.43}}, "structure": {"cell": {"a": 6.783, "c": 7.09}, "sites": [["Si", "2c", "1/3", "2/3", 0], ["Si", "2e", 0, 0, 0.1613], ["Te", "6k", 0.3569, 0, 0.2565]], "relaxed_in": "r²SCAN+rVV10", "starting_structure": "a calculated one from the Alexandria database"}, "ground_state": {"method": "r²SCAN+rVV10", "program": "our DFT code", "energy_above_hull_meV_per_atom": 97, "magnetic_order": "none"}, "notes_on_the_results": {"notes": ["Part of Si 3p lies far down, among the s bands, which pull its lower mark down to −11.8 eV, and can pull its centre too, which comes out at −4.86 eV, so neither is given as a value.", "Within 1.5 eV of the Fermi level the density of states, per eV and atom and averaged over about 0.1 eV, is highest (0.78) at the lower end of that range. Within 1.5 eV of the Fermi level it is lowest (0.030) at +1.15 eV.", "The remaining notes are on the crystal's structure and ground state.", "The crystal lies 97 meV per atom above another structure of this formula, one from our own calculations in space group P1."]}, "run_times": {"this_property": ["Our DFT code, r²SCAN+rVV10 single point with density of states (10 atoms, 180 k-points, 1,210-point k-mesh for the density of states): 26 s on 16 vCPUs (AMD EPYC)."]}}